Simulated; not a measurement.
{"formula": "GdTaO4", "space_group": "C2/c", "property": "surface energy and band edges", "of": {"face": "(1 1 -1)", "termination": "O, with Gd at 0.25 Å beneath it as cut"}, "method": {"name": "r²SCAN on a slab, with HSE06 for the band edges that are marked so", "program": "dft", "known_error": "Magnets with a gap are untested, and on ten faces of other crystals ionisation energies were on average 0.8 eV too low in r²SCAN and 0.4 eV off in HSE06, and up to 1.7 and 1.1 too low."}, "notes": ["The slab was started in the crystal's magnetic order, and no other was tried at the face.", "The band edges are the crystal's own, and leave out the face's states in the gap.", "The moments are sizes, for each element's outermost atoms, however deep those lie. Each is within a sphere whose radius is about 0.4 of its atom's shortest bond, so a change in that bond at the face changes the value by that alone.", "The cut breaks 18.2 Gd–O (2.33 to 2.40 Å) and 6.1 Ta–O (2.35 Å) bonds per nm², for the two new faces together.", "The slab's atoms weren't shaken in DFT, so any distortion that orders the orbitals at the face may have been missed. In our tests with a U on six faces whose ions have a choice of orbitals, shaking lowered two surface energies, by 12 and 23%.", "The slab is bare and stoichiometric. A learned potential (PET-OMat, with Tb for Gd) chose its cut and starting positions, from which r²SCAN relaxed it, with its middle held. A reconstruction may have been missed.", "The values leave out spin–orbit coupling.", "The remaining notes are on the crystal's structure and ground state.", "In a wide-gap oxide of Ti, V, Nb, Ta, Mo or W, the gap in r²SCAN is typically 0 to 15% below the measured edge of absorption, by our tests.", "r²SCAN can choose the wrong magnetic order, or give one to a crystal that really has none."], "structure": {"cell": {"a": 7.052, "b": 11.092, "c": 5.087, "beta": 130.34}, "sites": [["Gd", "4e", 0, 0.1317, 0.25], ["Ta", "4e", 0, 0.6006, 0.25], ["O", "8f", 0.1547, 0.2917, 0.6607], ["O", "8f", 0.2394, 0.4685, 0.2075]], "relaxed_in": "r²SCAN", "starting_structure": "a calculated one from the Materials Project", "slab": {"atoms": 60, "thickness_A": 23.0, "surface_cell": {"a": 5.4, "b": 6.57, "gamma": 111.9}}}, "values": {"surface_energy_J_per_m2": 1.33, "ionisation_energy_eV": 5.87, "electron_affinity_eV": 1.27, "ionisation_energy_hse06_eV": 6.57, "electron_affinity_hse06_eV": 0.83, "gap_at_face_eV": 4.39, "empty_surface_states_below_conduction_bottom_eV": 0.2, "tensile_surface_stress_averaged_over_directions_N_per_m": 0.8, "outer_atoms_move_out_from_slab_middle_A": {"O": 0.03}, "moment_within_spheres_of_topmost_atoms_μB": {"Gd": 6.8}, "their_moment_within_spheres_in_the_crystal_μB": {"Gd": 6.87}}, "ground_state": {"method": "r²SCAN", "program": "dft", "energy_above_hull_meV_per_atom": 0, "magnetic_order": "antiferromagnetic"}, "run_times": {"this_property": ["The learned potential PET-OMat, first guess at the structure, which DFT may not use (12 atoms): 9 s on 4 vCPUs (Intel Xeon).", "The learned potential PET-OMat, screening and relaxations of candidate slabs, 3 runs (at most 96 atoms): from 63 s (1 face) to 8.4 min (14 faces) on 16 vCPUs, summing to 11 min.", "r²SCAN relaxation in a fixed cell, 6 runs (spin-polarised, cell with vacuum): from 2.0 min (24 atoms, 12 k-points, 5 steps) to 25 min (60 atoms, 9 k-points, 9 steps) on 16 vCPUs, summing to 47 min.", "r²SCAN single point, 8 runs (spin-polarised, cell with vacuum): from 24 s (36 atoms, 6 k-points) to 6.0 min (60 atoms, 16 k-points) on 16 vCPUs, summing to 16 min.", "r²SCAN single point, 4 runs (spin-polarised): from 79 s (12 atoms, 80 k-points) to 1.7 min (24 atoms, 9 k-points, cell with vacuum) on 4 vCPUs (Intel Xeon), summing to 6.0 min.", "r²SCAN single point with band energies, 3 runs (16 k-points, spin-polarised, cell with vacuum): from 2.3 min (36 atoms, bands at 38 k-points) to 7.2 min (60 atoms, bands at 29 k-points) on 16 vCPUs (AMD EPYC), summing to 16 min.", "r²SCAN single point with band energies, 2 runs (12 atoms, 45 k-points, bands at 1 k-point, spin-polarised): 39 s each on 4 vCPUs (Intel Xeon).", "HSE06 single point with band energies (12 atoms, 45 k-points, bands at 7 k-points, spin-polarised): 97 s on 16 vCPUs (AMD EPYC).", "HSE06 single point, 3 runs (spin-polarised, cell with vacuum): from 4.3 min (24 atoms, 9 k-points) to 12 min (36 atoms, 6 k-points) on 16 vCPUs, summing to 23 min.", "Together these used 31 vCPU-hours.", "These runs were for 3 cuts of its faces together."]}}